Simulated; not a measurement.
{"formula": "PN2H", "space_group": "P2/c", "property": "electric field gradients and quadrupole couplings", "method": {"name": "r²SCAN", "program": "dft", "known_error": "In our tests on 74 crystals, 83 quadrupole couplings of various elements lay typically 10% from the measured ones, and within 25% four times in five, though small ones can be far off."}, "notes": ["The gradients are for atoms at rest. Vzz is the tensor's principal value of largest size. A coupling is the size of eQVzz/h, for the isotope's tabulated quadrupole moment Q (Stone, IAEA, INDC(NDS)-0833, 2021). A site's number counts its element's sites in the structure's order.", "Our tests had no ²H, and no ¹⁴N in a molecule. Where water or a CH₃, NH₃ or NH₄ group turns, a measured coupling is an average, and can be far smaller.", "The remaining notes are on the crystal's structure and ground state.", "A real form can lie above another if it is made at high pressure or temperature. DFT can also misrank two forms, as r²SCAN puts rutile above anatase, and hcp Co above bcc.", "The gap in r²SCAN is typically 20 to 30% too narrow, by our tests."], "structure": {"cell": {"a": 7.924, "b": 4.845, "c": 8.207, "beta": 108.64}, "sites": [["P", "4g", 0.182, 0.1884, 0.3824], ["P", "4g", 0.3177, 0.2934, 0.7679], ["N", "2e", 0, 0.2797, 0.25], ["N", "2f", 0.5, 0.8022, 0.25], ["N", "4g", 0.1654, 0.2832, 0.5726], ["N", "4g", 0.245, 0.1246, 0.8976], ["N", "4g", 0.3382, 0.3805, 0.3401], ["H", "4g", 0.0374, 0.3053, 0.5716], ["H", "4g", 0.46, 0.2909, 0.3677]], "relaxed_in": "r²SCAN", "starting_structure": "a calculated one from the Materials Project"}, "values": {"sites": {"P1": {"Vzz_1e21_V_per_m2": -3.45, "asymmetry": 0.76}, "P2": {"Vzz_1e21_V_per_m2": -4.21, "asymmetry": 0.39}, "N1": {"Vzz_1e21_V_per_m2": 6.41, "asymmetry": 0.35, "Vzz_axis": "at 16° to its shortest bond (to P)", "isotope": "14N", "quadrupole_coupling_size_MHz": 3.17, "highest_NQR_line_MHz": 2.65}, "N2": {"Vzz_1e21_V_per_m2": 6.54, "asymmetry": 0.26, "Vzz_axis": "at 17° to its shortest bond (to P)", "isotope": "14N", "quadrupole_coupling_size_MHz": 3.23, "highest_NQR_line_MHz": 2.63}, "N3": {"Vzz_1e21_V_per_m2": -8.9, "asymmetry": 0.06, "Vzz_axis": "at 88° to the line to its nearest atom, an H", "isotope": "14N", "quadrupole_coupling_size_MHz": 4.4, "highest_NQR_line_MHz": 3.37}, "N4": {"Vzz_1e21_V_per_m2": 5.64, "asymmetry": 0.3, "Vzz_axis": "at 25° to its shortest bond (to P)", "isotope": "14N", "quadrupole_coupling_size_MHz": 2.79, "highest_NQR_line_MHz": 2.3}, "N5": {"Vzz_1e21_V_per_m2": -9.07, "asymmetry": 0.04, "Vzz_axis": "at 89° to the line to its nearest atom, an H", "isotope": "14N", "quadrupole_coupling_size_MHz": 4.48, "highest_NQR_line_MHz": 3.41}, "H1": {"Vzz_1e21_V_per_m2": 3.41, "asymmetry": 0.17, "isotope": "2H", "quadrupole_coupling_size_MHz": 0.236, "highest_NQR_line_MHz": 0.187}, "H2": {"Vzz_1e21_V_per_m2": 3.48, "asymmetry": 0.18, "isotope": "2H", "quadrupole_coupling_size_MHz": 0.241, "highest_NQR_line_MHz": 0.191}}}, "ground_state": {"method": "r²SCAN", "program": "dft", "energy_above_hull_meV_per_atom": 9, "magnetic_order": "none"}, "notes_on_the_results": {"notes": ["By Löwdin's projections, N2's p orbital along the axis of Vzz holds 1.31 electrons, and the two across it 1.67 each on average; N3's p orbital along the axis of Vzz holds 1.78 electrons, and the two across it 1.36 each on average; N5's p orbital along the axis of Vzz holds 1.79 electrons, and the two across it 1.36 each on average. These counts move charge from anions to cations, so they compare only between sites with like neighbours, and to about 0.03 electron. In our tests such counts followed large changes of a gradient, but not always those of about 10%.", "The remaining notes are on the crystal's structure and ground state.", "The crystal lies 9 meV per atom above another structure of this formula, one from the Materials Project in space group P2_12_12_1."]}, "run_times": {"this_property": ["r²SCAN single point with electric field gradients (32 atoms, 140 k-points): 8 s on 16 vCPUs (AMD EPYC).", "r²SCAN single point (32 atoms, 140 k-points): 11 s on 16 vCPUs (AMD EPYC).", "Together these used 5.1 vCPU-minutes."]}}